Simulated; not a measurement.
{"formula": "CuCrTiS4", "space_group": "Pnma", "property": "altermagnetism and spin splitting", "method": {"name": "r²SCAN", "program": "dft", "known_error": "Its classing of a given order agreed with a second analysis for all 137 antiferromagnets in our tests, so it is as sure as the calculated order and structure."}, "notes": ["In the calculated order, spins are parallel out to 3.54 Å, and opposed in all of the Cr–Cr pairs at 5.75 Å and in half at 6.61 Å. The real crystal's pattern can be another.", "The remaining notes are on the crystal's structure and ground state.", "r²SCAN can choose the wrong magnetic order, or give one to a crystal that really has none."], "caution": "The crystal's structure or ground state is in some doubt; see the notes after the results.", "structure": {"cell": {"a": 11.894, "b": 7.087, "c": 5.753}, "sites": [["Cu", "4c", 0.0951, 0.25, 0.4066], ["Cr", "4a", 0, 0, 0], ["Ti", "4c", 0.2489, 0.25, 0.0376], ["S", "4c", 0.0852, 0.25, 0.7892], ["S", "4c", 0.4179, 0.25, 0.2631], ["S", "8d", 0.168, 0.5081, 0.2426]], "relaxed_in": "r²SCAN", "starting_structure": "a calculated one from the Materials Project"}, "values": {"is_altermagnet": false, "largest_spin_moment_within_a_sphere_μB": 2.68, "best_other_order_less_best_altermagnet_meV_per_magnetic_atom": -4.3}, "ground_state": {"method": "r²SCAN", "program": "dft", "energy_above_hull_meV_per_atom": 59, "magnetic_order": "antiferromagnetic"}, "notes_on_the_results": {"notes": ["It isn't an altermagnet, since a translation takes one spin's atoms to the other's, which makes the two spins' bands the same at every k-point. Of the orders that were searched, the best altermagnet lies 4.3 meV per Cr higher.", "The remaining notes are on the crystal's structure and ground state.", "The crystal lies 59 meV per atom above another structure of this formula, one from the Materials Project in space group Imma.", "Without a U, the gap in r²SCAN of a compound with moments on an open d shell can be several times too narrow."]}}